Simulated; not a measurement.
{"formula": "YZrNi2", "space_group": "Amm2", "property": "orbital make-up of the electronic states", "method": {"name": "r²SCAN, with Löwdin's projections of the states", "program": "our DFT code", "known_error": "In our tests on 61 crystals, our DFT code and VASP agreed within 0.05 eV on a centre and 1 point on a share nine times in ten, but another choice of orbitals often changes a share by 10 to 60% of itself, and typically moves a centre by 0.1 eV, or by 0.3 for an early metal's d and 0.7 for a metal's p."}, "notes": ["Our DFT code projects the states on free atoms' orbitals, made orthogonal by Löwdin's method, and our own script averages over energy, so counts and shares are approximate.", "A shell's centre is the mean energy of the middle 80% of its filled states, over all its element's atoms, and its marks are the means around their 10% and 90% points. Its count includes its share of the bonds, so a formally empty shell has one too.", "Energies are from the Fermi level, and states are counted down to −12 eV, or −17 for Y 4d and Zr 4d. A shell may have gaps between its marks, so its centre is a mean and needn't be a level. Weight in a distant band can pull a mark far out, and the centre too.", "Densities of states are of both spins, and are converged to about 5%, except beside narrow peaks and in dips. Those at the Fermi level are averaged over about 0.1 eV, so beside a steep edge they take in its tail.", "The rest of the states lies in shells that aren't named, such as most elements' outer s, or in no orbital, as between the atoms. Most metals' empty p shells aren't projected on, so their neighbours' counts and shares take in part of that weight.", "The d shell of Y is wide enough to take in part of the neighbours' states, so its weight in the filled states and at the Fermi level can be too high."], "structure": {"cell": {"a": 4.223, "b": 3.462, "c": 9.902}, "sites": [["Y", "2a", 0, 0, 0], ["Zr", "2b", 0.5, 0, 0.2759], ["Ni", "2a", 0, 0, 0.7243], ["Ni", "2b", 0.5, 0, 0.5718]], "relaxed_in": "r²SCAN", "starting_structure": "a calculated one from the Alexandria database"}, "values": {"filled_shells": {"Y 4d": {"electrons_per_atom": 2.3, "centre_eV": -2.2, "lower_mark_eV": -3.9, "upper_mark_eV": -0.4}, "Zr 4d": {"electrons_per_atom": 3.1, "centre_eV": -2.1, "lower_mark_eV": -3.8, "upper_mark_eV": -0.4}, "Ni 3d": {"electrons_per_atom": 8.8, "centre_eV": -2.1, "lower_mark_eV": -3.0, "upper_mark_eV": -1.3}}, "states_at_the_fermi_level_per_eV_per_atom": 0.74, "mean_states_per_eV_per_atom_in_ranges_from_the_fermi_level": {"−1.5 to 0 eV": 1.0, "−0.3 to 0 eV": 0.64, "0 to 0.3 eV": 0.86, "0 to 1.5 eV": 0.97}, "shares_at_the_fermi_level_percent": {"Zr 4d": 34, "Y 4d": 25, "Ni 3d": 21, "the rest": 20}, "states_at_the_fermi_level_per_eV_per_atom_of_its_element": {"Y 4d": 0.75, "Zr 4d": 1.0, "Ni 3d": 0.31}}, "ground_state": {"method": "r²SCAN", "program": "our DFT code", "energy_above_hull_meV_per_atom": 53, "magnetic_order": "none"}, "notes_on_the_results": {"notes": ["Within 1.5 eV of the Fermi level the density of states, per eV and atom and averaged over about 0.1 eV, is highest (3.83) at the lower end of that range. Within 1.5 eV of the Fermi level it is lowest (0.36) at −1.10 eV.", "The remaining notes are on the crystal's structure and ground state.", "Another structure of this formula, one from Alexandria in space group P2_1/m, lies 46 meV per atom below the crystal."]}, "run_times": {"this_property": ["Our DFT code, r²SCAN single point with density of states (4 atoms, 1,089 k-points, 6,400-point k-mesh for the density of states): 27 s on 16 vCPUs (AMD EPYC)."]}}